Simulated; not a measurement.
{"formula": "Sc3WO7", "space_group": "C222_1", "property": "surface energy and band edges", "of": {"face": "(1 1 0)", "terminations": ["half a plane of O, with 2 O at 0.17 Å and 2 Sc at 0.76 Å beneath it as cut", "half a plane of O, with 2 O at 1.37 Å, O at 1.53 Å, Sc2W2 at 1.88 Å, O at 2.24 Å, 2 O at 2.41 Å, 2 O at 3.80 Å and 2 O at 4.02 Å beneath it as cut"]}, "method": {"name": "r²SCAN+U (U = 3 eV on W) on a slab, with HSE06 for the band edges that are marked so", "program": "dft", "known_error": "Magnets with a gap are untested, and on ten faces of other crystals ionisation energies were on average 0.8 eV too low in r²SCAN and 0.4 eV off in HSE06, and up to 1.7 and 1.1 too low. No slab in those tests had a U."}, "notes": ["The slab was started in the crystal's magnetic order, and no other was tried at the face.", "The band edges are the crystal's own, and leave out the face's states in the gap, which either side may hold.", "The moments are sizes, for each element's outermost atoms, however deep those lie. Each is within a sphere whose radius is about 0.4 of its atom's shortest bond, so a change in that bond at the face changes the value by that alone.", "The cut leaves half of one plane on each side, and a face that ends in a whole plane can have very different values.", "The cut breaks 18.6 Sc–O (2.07 to 2.83 Å) and 2.3 W–O (1.98 Å) bonds per nm², for the two new faces together.", "The slab's two sides differ, so its energy and stress are their means, and any pair of numbers is in the order of the terminations.", "The slab is bare and stoichiometric. A learned potential (PET-OMat) chose its cut and starting positions, from which r²SCAN+U relaxed it, with its middle held. A reconstruction may have been missed.", "The values leave out spin–orbit coupling.", "The remaining notes are on the crystal's structure and ground state.", "The gap in r²SCAN+U may be too narrow, but a U on Mo or W can also open a gap in a crystal that is really a metal.", "The magnetic orders were compared without spin–orbit coupling, which is strong on W, and can change which is lowest.", "r²SCAN+U can choose the wrong magnetic order, or give one to a crystal that really has none.", "A U can give moments to a compound with one d electron that really has none, as it does the metal SrVO₃, and VO₂, whose ions really pair."], "caution": "Some of these results are doubtful; see the notes after them.", "values": {"mean_surface_energy_J_per_m2": 0.97, "ionisation_energy_eV": [5.36, 6.0], "electron_affinity_eV": [3.61, 4.25], "ionisation_energy_hse06_eV": [5.08, 5.71], "electron_affinity_hse06_eV": [3.58, 4.21], "filled_surface_states_above_valence_top_eV": 0.48, "mean_tensile_surface_stress_averaged_over_directions_N_per_m": 2.1, "outer_atoms_move_out_from_slab_middle_A": [{"O": -0.09}, {"O": -0.2}], "moment_within_spheres_of_topmost_atoms_μB": [{"W": 0.4}, {"W": 0.35}], "their_moment_within_spheres_in_the_crystal_μB": [{"W": 0.4}, {"W": 0.4}]}, "structure": {"cell": {"a": 7.186, "b": 9.994, "c": 7.003}, "sites": [["Sc", "4a", 0.0388, 0, 0], ["Sc", "8c", 0.2306, 0.2637, 0.7556], ["W", "4a", 0.5041, 0, 0], ["O", "4b", 0, 0.1309, 0.25], ["O", "4b", 0, 0.5895, 0.25], ["O", "4b", 0, 0.8606, 0.25], ["O", "8c", 0.1915, 0.3689, 0.0398], ["O", "8c", 0.2111, 0.3769, 0.4696]], "relaxed_in": "r²SCAN+U (U = 3 eV on W)", "starting_structure": "a calculated one from the Alexandria database", "slab": {"atoms": 132, "thickness_A": 17.5, "surface_cell": {"a": 9.32, "b": 9.32, "gamma": 82.6}}}, "ground_state": {"method": "r²SCAN+U", "program": "dft", "energy_above_hull_meV_per_atom": 76, "magnetic_order": "antiferromagnetic", "kind_of_order_is_decided_in_this_method": false}, "notes_on_the_results": {"notes": ["Relaxed in a learned potential, the crystal itself gains a little by distorting, which may have lowered this surface energy by up to 0.05 J/m².", "In HSE06 the crystal and the slab may have their open shells in different states, so its band edges are less sure.", "In the slab's middle, the orbitals that have a U started from the crystal's own filling. Near its faces they went on from a thinner slab's, which had started from that too. The free atoms were slightly shaken. Some or all of the outer W ions ended in another filling than the crystal's. The outer ions' other fillings weren't searched, and one may lie lower.", "Another cut of this face gives 0.96 J/m², as the mean of its two sides.", "The remaining notes are on the crystal's structure and ground state.", "The lowest calculated mixture of competing phases rests on the fitted energy of W, with which that metal's compounds are usually off by 0.1 eV for each of its atoms, and seldom by over 0.3. Alloys and other metal-rich compounds of W are left out in r²SCAN+U, and one of them might lower the mixture.", "In its magnetic order, a distortion shifts atoms by up to 0.01 Å, which is averaged out in the structure that is given.", "A U works against bonds between atoms of Mo or W, and favours moments in their place: in our tests with r²SCAN, it removed the pairs of MoO₂'s measured structure, and took the real La₂Mo₂O₇ from 9 to 67 meV per atom above the hull. Here such atoms have moments and lie near enough to bond, so those moments, the structure and any gap may be false, and the crystal may seem more stable than it is."]}, "run_times": {"this_property": ["The learned potential PET-OMat, first guess at the structure, which DFT may not use (44 atoms): 17 s on 4 vCPUs (AMD EPYC).", "The learned potential PET-OMat, screening and relaxations of candidate slabs, 4 runs: from 3.8 min (at most 96 atoms, 1 face) to 21 min (at most 200 atoms, 8 faces) on 16 vCPUs, summing to 36 min.", "r²SCAN+U single point, 26 runs (spin-polarised): from 43 s (44 atoms, 27 k-points) to 59 min (264 atoms, 3 k-points, cell with vacuum) on 16 vCPUs (Intel Xeon), summing to 3.2 h.", "r²SCAN+U relaxation in a fixed cell, 13 runs (spin-polarised): from 1.7 min (44 atoms, 27 k-points, 6 steps) to 19 min (132 atoms, 6 k-points, cell with vacuum, 18 steps) on 16 vCPUs, summing to 1.8 h.", "r²SCAN+U relaxation in a fixed cell, 2 runs (264 atoms, 3 k-points, spin-polarised, cell with vacuum): 15 min (8 steps) and 27 min (9 steps) on 32 vCPUs (Intel Xeon).", "r²SCAN+U single point with band energies, 7 runs (spin-polarised): from 15 s (44 atoms, 16 k-points, bands at 1 k-point) to 32 min (264 atoms, 3 k-points, bands at 11 k-points, cell with vacuum) on 16 vCPUs (Intel Xeon), summing to 2.0 h.", "HSE06 single point (44 atoms, 16 k-points, spin-polarised): 3.0 min on 16 vCPUs (Intel Xeon).", "HSE06 single point (44 atoms, 16 k-points, spin-polarised): 1.8 min on 32 vCPUs (Intel Xeon).", "PBEsol+U single point (44 atoms, 6 k-points, spin-polarised): 41 s on 4 vCPUs (Intel Xeon Platinum 8488C).", "PBEsol+U single point (44 atoms, 6 k-points, spin-polarised): 3 s on one H100 GPU.", "PBEsol+U search for the lowest filling of the orbitals (44 atoms, 6 k-points, spin-polarised, light settings): 79 s on 16 vCPUs (Intel Xeon).", "HSE06 single point, out of memory (176 atoms, 2 k-points, spin-polarised, cell with vacuum): 35 s on 16 vCPUs (Intel Xeon).", "HSE06 single point, 5 runs (spin-polarised, cell with vacuum): from 91 min (88 atoms, 4 k-points) to 11 h (176 atoms, 2 k-points) on 32 vCPUs (Intel Xeon), summing to 19 h.", "Together these used 749 vCPU-hours and 3 s of an H100.", "These runs were for 6 cuts of its faces together."]}}